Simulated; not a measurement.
{"formula": "Eu5Si3O12F", "space_group": "P-1", "property": "a calculation that gave no result", "of": {"calculation": "a calculation of field gradients", "settings": {"element": "O", "spin_orbit": false}}, "method": {"name": "a calculation of field gradients, for the crystal as relaxed in r²SCAN", "program": "dft"}, "notes": ["The remaining notes are on the crystal's structure and ground state.", "r²SCAN can make the volume of a compound of divalent Eu 5% too small. It also binds trivalent Eu too weakly, by about 0.6 eV for each Eu atom beyond its usual error, in our test against measurement.", "r²SCAN can choose the wrong magnetic order in a metal."], "caution": "The crystal's structure or ground state is in some doubt; see the notes after the results.", "structure": {"cell": {"a": 7.055, "b": 9.547, "c": 9.601, "alpha": 119.79, "beta": 90.61, "gamma": 90.41}, "sites": [["Eu", "2i", 0.0005, 0.1528, 0.34], ["Eu", "2i", 0.236, 0.5057, 0.745], ["Eu", "2i", 0.2507, 0.7456, 0.2555], ["Eu", "2i", 0.2612, 0.253, 0.9882], ["Eu", "2i", 0.4997, 0.8359, 0.6906], ["Si", "2i", 0.2326, 0.8987, 0.0287], ["Si", "2i", 0.2582, 0.1321, 0.6049], ["Si", "2i", 0.2603, 0.4759, 0.3653], ["O", "2i", 0.0572, 0.2264, 0.633], ["O", "2i", 0.0584, 0.8447, 0.1032], ["O", "2i", 0.0943, 0.4414, 0.2327], ["O", "2i", 0.2231, 0.8136, 0.8343], ["O", "2i", 0.2284, 0.3742, 0.4593], ["O", "2i", 0.2305, 0.0961, 0.1187], ["O", "2i", 0.2582, 0.0139, 0.6809], ["O", "2i", 0.2704, 0.6689, 0.4897], ["O", "2i", 0.284, 0.0346, 0.4104], ["O", "2i", 0.4193, 0.2718, 0.696], ["O", "2i", 0.4283, 0.8522, 0.0869], ["O", "2i", 0.4512, 0.4002, 0.2591], ["F", "2i", 0.2525, 0.5104, 0.9957]], "relaxed_in": "r²SCAN", "starting_structure": "a measured one from the Crystallography Open Database"}, "ground_state": {"method": "r²SCAN", "program": "dft", "energy_above_hull_meV_per_atom": 0, "magnetic_order": "ferromagnetic", "kind_of_order_is_decided_in_this_method": false}, "notes_on_the_results": {"notes": ["It was stopped before it finished.", "The remaining notes are on the crystal's structure and ground state.", "The crystal's relaxation began in space group P6_3/m with 42 atoms in the primitive cell, and didn't keep that symmetry.", "Its Eu has a moment of about 6 μB, which marks it as trivalent, or nearly so. The real trivalent ion has no moment in its ground state, since its orbital moment, which is left out here, cancels its spin. r²SCAN also puts its one empty majority-spin 4f level at or just above the Fermi level, which closes any real gap or makes it far too narrow.", "The magnetic order is undecided, since the lowest states are too close to rank with confidence.", "The ground state's Fermi level lies less than 0.1 eV above a gap of about 0.4 eV, with 4 electrons between them for every 42 atoms, and less than 0.1 eV below a gap of about 3.2 eV, with 6 holes between them for every 42 atoms. r²SCAN puts europium's filled 4f states too high, which often closes a gap, and then makes its magnetic order unreliable. In that functional the crystal's electrons nearly fill whole bands, so the real one may well be a semiconductor."]}, "run_times": {"this_calculation": ["r²SCAN single point with electric field gradients, with its SCF unconverged, 2 runs (84 atoms, 60 k-points, spin-polarised): 93 min to 2.8 h each on 16 vCPUs (AMD EPYC).", "r²SCAN single point with electric field gradients, with its SCF unconverged (84 atoms, 120 k-points, spin-polarised): 2.1 h on 32 vCPUs (AMD EPYC).", "r²SCAN single point with electric field gradients, out of memory (84 atoms, 60 k-points, spin-polarised): 3 s on 32 vCPUs (AMD EPYC).", "Together these used 136 vCPU-hours."]}}